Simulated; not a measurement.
{"formula": "ScGa", "space_group": "Cmcm", "property": "surface energy and work function", "of": {"face": "(0 1 0)", "termination": "Sc, with Ga at 0.59 Å beneath it as cut"}, "method": {"name": "r²SCAN on a slab", "program": "dft", "known_error": "In our r²SCAN tests on four faces of Fe and Ni, work functions were 0.25 to 1.0 eV too low, and Fe's mean surface energy matched measurement; other magnets' are untested."}, "notes": ["The slab was started in the crystal's magnetic order, and no other was tried at the face.", "The surface stress is rough: in our test on one face of a metal, it went from 0.8 to 1.9 N/m with the mesh and the thickness.", "The cut breaks 25.5 Sc–Sc (3.61 Å) and 12.8 Sc–Ga (2.87 Å) bonds per nm², for the two new faces together.", "The slab is bare and stoichiometric. A learned potential (PET-OMat) chose its cut and starting positions, from which r²SCAN relaxed it. A reconstruction may have been missed, and no other thickness was tried."], "caution": "The crystal's structure or ground state is in some doubt; see the notes after the results.", "structure": {"cell": {"a": 4.039, "b": 10.174, "c": 3.876}, "sites": [["Sc", "4c", 0, 0.1381, 0.25], ["Ga", "4c", 0, 0.4199, 0.25]], "relaxed_in": "r²SCAN", "starting_structure": "a measured one from the Crystallography Open Database", "slab": {"atoms": 12, "thickness_A": 15.3, "surface_cell": {"a": 3.88, "b": 4.04, "gamma": 90.0}}}, "values": {"surface_energy_J_per_m2": 0.98, "work_function_eV": 3.27, "tensile_surface_stress_averaged_over_directions_N_per_m": 0.8, "outer_atoms_move_out_from_slab_middle_A": {"Sc": -0.12}}, "ground_state": {"method": "r²SCAN", "program": "dft", "energy_above_hull_meV_per_atom": 0, "magnetic_order": "ferromagnetic", "kind_of_order_is_decided_in_this_method": false}, "notes_on_the_results": {"notes": ["The remaining notes are on the crystal's structure and ground state.", "Learned potentials relaxed some other structures of this formula and put them higher, and DFT didn't calculate them, so one may still be lower.", "The magnetic order is undecided, since the lowest states are too close to rank with confidence. DFT often gives a metal weak moments that the real one lacks, so this one's may not be real."]}, "run_times": {"this_property": ["The learned potential PET-OMat, first guess at the structure, which DFT may not use (4 atoms): 9 s on 4 vCPUs (AMD EPYC).", "The learned potential PET-OMat, screening and relaxations of candidate slabs, 3 runs (at most 96 atoms): from 18 s (1 face) to 72 s (13 faces) on 16 vCPUs (AMD EPYC), summing to 1.9 min.", "r²SCAN relaxation in a fixed cell, 6 runs (12 atoms, spin-polarised, cell with vacuum): from 20 s (90 k-points, 3 steps) to 47 s (70 k-points, 5 steps) on 16 vCPUs (AMD EPYC), summing to 3.6 min.", "r²SCAN single point, 7 runs: from 14 s (12 atoms, 140 k-points, cell with vacuum) to 39 s (12 atoms, 196 k-points, spin-polarised, cell with vacuum) on 16 vCPUs (AMD EPYC), summing to 3.1 min.", "r²SCAN single point, 2 runs (4 atoms): 18 s (3,332 k-points) and 23 s (2,520 k-points) on 4 vCPUs (AMD EPYC).", "Together these used 2.3 vCPU-hours.", "These runs were for 4 cuts of its faces together."]}}